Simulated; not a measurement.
{"formula": "C20H14O2S2", "space_group": "C2/c", "property": "effective masses", "method": {"name": "r²SCAN+rVV10 without spin–orbit coupling or phonons, as the bare bands' conductivity masses, averaged over each edge's carriers at 300 K", "program": "The DFT code and BoltzTraP2 26.3.1"}, "notes": ["A carrier's mass is the harmonic mean over directions.", "The distance to the next band is the least at one k-point, among the states within 0.1 eV of the edge.", "A density-of-states mass gives the effective density of states at 300 K, and can lie under the conductivity mass where a band isn't parabolic.", "Coordinates of k are in the reciprocal axes of the conventional cell.", "The remaining notes are on the crystal's structure and ground state.", "In a crystal of molecules, the gap in r²SCAN+rVV10 was typically 35 to 45% narrower than by G₀W₀ in our tests."], "caution": "Some of these results are doubtful; see the notes after them.", "structure": {"cell": {"a": 16.49, "b": 12.937, "c": 7.539, "beta": 104.78}, "sites": [["C", "4e", 0, 0.0845, 0.25], ["C", "4e", 0, 0.1935, 0.25], ["C", "8f", 0.0386, 0.1085, 0.8083], ["C", "8f", 0.0446, 0.4348, 0.2499], ["C", "8f", 0.0757, 0.2444, 0.3505], ["C", "8f", 0.0798, 0.4726, 0.7067], ["C", "8f", 0.0917, 0.2002, 0.8816], ["C", "8f", 0.0987, 0.3494, 0.3006], ["C", "8f", 0.1642, 0.4631, 0.7153], ["C", "8f", 0.1843, 0.3603, 0.3096], ["C", "8f", 0.2171, 0.4525, 0.2674], ["H", "8f", 0.0388, 0.4072, 0.6612], ["H", "8f", 0.0536, 0.265, 0.9058], ["H", "8f", 0.127, 0.2247, 0.7841], ["H", "8f", 0.1368, 0.1825, 1.0117], ["H", "8f", 0.1884, 0.3904, 0.6784], ["H", "8f", 0.2251, 0.2947, 0.3535], ["H", "8f", 0.2165, 0.0417, 0.7249], ["O", "8f", 0.1297, 0.1938, 0.4625], ["S", "8f", 0.0811, 0.012, 0.3787]], "relaxed_in": "r²SCAN+rVV10", "starting_structure": "a measured one from the Crystallography Open Database"}, "values": {"electron_mass_mₑ": 9.6, "electron_masses_by_direction_mₑ": {"along a": 5.9, "along b": 9.1, "normal to the ab plane": 28}, "electron_density_of_states_mass_mₑ": 8.8, "effective_density_of_conduction_states_at_300_K_per_cm3": 6.5e+20, "conduction_bottom_at": "near k = (0, 0, 0.27)", "distance_to_the_next_conduction_band_eV": 0.0, "hole_mass_mₑ": 14, "hole_masses_by_direction_mₑ": {"along b": 12, "at 23° from [101]": 13, "at 19° from [10−1]": 19}, "hole_density_of_states_mass_mₑ": 9.4, "effective_density_of_valence_states_at_300_K_per_cm3": 7.2e+20, "valence_top_at": "near k = (0, 0.4, 0)", "distance_to_the_next_valence_band_eV": 0.0}, "ground_state": {"method": "r²SCAN+rVV10", "program": "dft", "energy_above_hull_meV_per_atom": 196, "magnetic_order": "none"}, "notes_on_the_results": {"notes": ["HSE06 puts the valence top at zone-boundary point k = (0.5, 0.5, 0), so the holes' masses may differ from these."], "on_the_method": {"known_error": "We have no test on crystals of molecules or on bands as narrow as its electrons' and holes', whose masses depend strongly on the functional, and whose real carriers often hop as small polarons."}}, "run_times": {"this_property": ["r²SCAN+rVV10 single point with band energies, 5 runs (76 atoms, 12 k-points): from 15 s (bands at 2 k-points) to 2.6 min (bands at 320 k-points) on 16 vCPUs, summing to 5.7 min.", "BoltzTraP2, band interpolation and Boltzmann transport (76 atoms, 5 bands, 171 irreducible k-points): 4 s on 4 vCPUs (AMD EPYC).", "Together these used 91 vCPU-minutes."]}}